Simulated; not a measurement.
{"material": "amorphous In₆₀Zn₂₇Ga₁₃ oxide", "nominal_atomic_percent": {"Ga": 5.5, "In": 25.37, "O": 57.72, "Zn": 11.42}, "how_its_cells_were_made": "The learned potential PET-MAD-S 1.6 cooled 6 melts of about 100 atoms (starting temperature 2900 to 3300 K) at 65 to 210 K/ps, with its pressure corrected to DFT's, to 45% of their starting temperature, and then to 300 K in a few ps. VASP, in r²SCAN+rVV10 without spin, then relaxed each glass's atoms and volume at 0 K. Springs kept the hot anions from pairing. So fast a quench leaves more disorder than a real glass has, and the composition may really crystallise or unmix.", "cell": "Number 2 of 6. One cell's values scatter about the glass's.", "atoms_in_the_cell": {"Ga": 6, "In": 26, "O": 60, "Zn": 12}, "structure": {"method": "A learned potential's quench, last relaxed in r²SCAN+rVV10 by our DFT code.", "cubic_cell_side_angstrom": 11.014, "positions_angstrom": {"Ga": [[7.76, 10.84, 1.6], [3.32, 3.04, 4.05], [10.3, 2.44, 0.67], [4.48, 0.89, 1.71], [6.67, 10.27, 4.53], [9.38, 9.24, 3.79]], "In": [[2.04, 7.54, 7.81], [6.35, 5.88, 3.1], [3.48, 6.34, 4.86], [3.87, 6.26, 10.77], [10.96, 9.9, 8.17], [7.42, 9.76, 7.48], [0.95, 8.35, 4.93], [1.64, 7.44, 1.82], [9.86, 8.74, 0.37], [4.05, 0.11, 8.27], [9.64, 5.81, 2.85], [9.91, 0.8, 5.74], [8.7, 3.91, 5.55], [2.84, 2.46, 10.64], [2.18, 2.02, 6.56], [6.99, 1.88, 7.45], [8.57, 4.18, 8.77], [0.23, 2.01, 8.82], [8.65, 7.1, 5.81], [6.0, 9.57, 10.26], [2.39, 9.93, 10.74], [7.3, 6.1, 11.01], [5.54, 7.2, 7.86], [0.19, 5.27, 10.91], [1.07, 10.93, 2.56], [4.4, 8.94, 2.5]], "O": [[3.51, 0.4, 6.29], [3.92, 4.62, 3.42], [10.85, 10.27, 4.36], [9.27, 9.76, 2.1], [10.04, 7.54, 4.22], [7.83, 8.89, 4.72], [10.67, 0.22, 9.84], [2.86, 8.24, 5.96], [5.38, 5.66, 1.05], [4.91, 7.26, 3.53], [6.78, 3.75, 2.58], [9.56, 5.45, 6.97], [0.51, 0.75, 7.01], [2.37, 1.43, 8.9], [9.3, 10.23, 6.84], [3.42, 8.26, 0.78], [9.29, 2.2, 4.39], [7.57, 7.67, 7.44], [7.05, 4.06, 10.42], [10.55, 4.6, 4.41], [7.9, 9.8, 0.01], [2.0, 9.47, 8.76], [7.93, 5.6, 4.51], [2.16, 5.69, 6.48], [0.99, 3.5, 7.48], [8.45, 1.44, 0.89], [3.63, 4.23, 9.7], [9.77, 4.12, 1.4], [7.92, 6.64, 1.9], [4.49, 1.7, 3.4], [6.56, 0.22, 6.09], [10.64, 6.9, 1.28], [4.28, 10.68, 10.26], [1.68, 2.28, 4.42], [1.72, 6.8, 3.75], [0.87, 3.15, 10.75], [0.83, 9.37, 1.03], [0.91, 6.05, 9.04], [0.14, 8.07, 6.89], [5.18, 6.1, 6.11], [3.91, 3.07, 5.84], [2.68, 0.57, 1.19], [5.68, 10.46, 1.48], [3.71, 6.78, 8.76], [5.41, 9.36, 8.08], [4.96, 10.03, 4.16], [2.1, 5.73, 0.73], [7.31, 0.3, 8.88], [0.09, 1.64, 2.1], [9.0, 2.55, 7.2], [6.7, 2.88, 5.44], [4.65, 2.42, 0.66], [7.47, 0.39, 3.34], [6.68, 4.19, 7.84], [9.52, 2.65, 9.89], [6.07, 7.44, 10.02], [5.11, 1.95, 8.26], [9.21, 5.77, 9.96], [9.95, 8.49, 9.38], [2.39, 9.55, 3.44]], "Zn": [[11.01, 2.89, 3.57], [5.02, 1.38, 5.35], [3.39, 9.88, 5.2], [8.77, 0.61, 10.03], [7.76, 3.27, 0.98], [2.36, 4.78, 8.3], [7.29, 2.26, 3.67], [5.44, 3.54, 9.37], [4.89, 3.93, 1.81], [5.47, 4.24, 6.26], [10.15, 6.82, 8.47], [0.43, 4.96, 6.16]]}}, "density": {"method": "The volume that VASP's r²SCAN+rVV10 gave after the learned potential's quench.", "known_error": "It was 4% from the measured density (root mean square) in 45 oxide glasses and dense films.", "g_per_cm3": 6.4}, "thermal_conductivity": {"method": "Calculated by the harmonic theory of Allen and Feldman, in r²SCAN+rVV10 without spin, by our plane-wave PAW DFT code. That relaxed the cell's atoms again at its volume, to 0.003 eV/Å, and found its force constants by perturbation theory, at 500 eV and Γ. They were interpolated to 4×4×4 wavevectors, with the long-ranged forces of the Born charges. A mode's diffusivity sums its couplings to the others by the heat flux, and we gave that sum's delta function a Gaussian's standard deviation of 0.93 meV, which is four spacings of the lower half of the modes. The modes have Bose–Einstein statistics, and the structure is frozen at every temperature. Anharmonicity, the long free paths of sound waves, any electrons' heat and a film's interfaces are left out.", "known_error": "It usually reads low, and it failed its check on films. For about 55 bulk oxide glasses at room temperature, it gave a median 0.8 of the measured value, and 0.65 to 1.1 for eight in ten. About a quarter of those were measured as diffusivities, which we multiplied by our own heat capacities. For 19 oxide and nitride films the median was 0.8 too, but that range was 0.5 to 1.6, and it predicted the changes between one laboratory's films no better than assuming none. In–Zn and In–Ga–Zn oxides read 0.45 to 0.75, and no oxide of Hf or Zr could be checked. Other temperatures are nearly unchecked, and the cold values can be much lower still, as Si₃N₄'s was at 100 K.", "at_300_k_w_per_m_k": 0.789, "along_x_y_and_z_at_300_k_w_per_m_k": [0.791, 0.751, 0.827], "by_temperature_w_per_m_k": {"100 K": 0.461, "150 K": 0.596, "200 K": 0.687, "250 K": 0.748, "300 K": 0.789, "400 K": 0.839, "500 K": 0.865, "600 K": 0.881}}, "dielectric_response": {"method": "Perturbation theory in r²SCAN+rVV10 by our DFT code, on a shifted 2×2×2 mesh, with the ions' part from the harmonic modes at Γ. One soft mode can dominate that part in a cell.", "known_error": "These weren't themselves checked against measurements. In 356 oxide cells both constants were a median 2% above those of a method in VASP, whose static constant erred by about 25% against measured oxides. That one was 1.6 to 1.8 times too high for five of nine films with much La or Zr, and only 0.4 to 0.6 of the four highest measured constants, those of Nb₂O₅, SrTa₂O₆, LaLuO₃ and a bismuth borate.", "electronic_dielectric_constant": 4.41, "static_dielectric_constant": 17.8, "mean_born_charges_e": {"Ga": 2.89, "In": 3.23, "O": -2.12, "Zn": 2.14}}, "notes_on_the_results": {"remarks": ["1 of the 6 melts showed Bragg peaks at first, and ended amorphous only when cooled again, faster."]}, "run_times": ["r²SCAN+rVV10 relaxation, perturbation theory with a field and Allen–Feldman sums in our DFT code (104 atoms): 795 s on 16 vCPUs (AMD EPYC)."]}